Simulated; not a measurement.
{"formula": "TlSrO2Cl", "space_group": "P2_1/m", "property": "electric field gradients and quadrupole couplings", "method": {"name": "r²SCAN", "program": "dft", "known_error": "In our tests on 74 crystals, 83 quadrupole couplings of various elements lay typically 10% from the measured ones, and within 25% four times in five, though small ones can be far off."}, "notes": ["The gradients are for atoms at rest. Vzz is the tensor's principal value of largest size. A coupling is the size of eQVzz/h, for the isotope's tabulated quadrupole moment Q (Stone, IAEA, INDC(NDS)-0833, 2021). A site's number counts its element's sites in the structure's order.", "Spin–orbit coupling is left out, which can move the gradients at and beside Tl. In our tests it moved some heavy elements' by next to nothing, and Bi's in Bi₂Se₃ by over half.", "We haven't compared a gradient at Tl with measurement, so the known error doesn't cover it.", "The remaining notes are on the crystal's structure and ground state.", "The gap in r²SCAN is typically 20 to 30% too narrow, by our tests."], "caution": "The crystal's structure or ground state is in some doubt; see the notes after the results.", "structure": {"cell": {"a": 6.684, "b": 4.311, "c": 8.238, "beta": 95.95}, "sites": [["Tl", "2e", 0.059, 0.25, 0.1475], ["Sr", "2e", 0.2202, 0.25, 0.6154], ["Cl", "2e", 0.4568, 0.25, 0.3068], ["O", "2e", 0.0949, 0.25, 0.9029], ["O", "2e", 0.9695, 0.25, 0.3743]], "relaxed_in": "r²SCAN", "starting_structure": "a calculated one from the Alexandria database"}, "values": {"sites": {"Tl": {"Vzz_1e21_V_per_m2": -60.6, "asymmetry": 0.45}, "Sr": {"Vzz_1e21_V_per_m2": 4.14, "asymmetry": 0.49, "isotope": "87Sr", "quadrupole_coupling_size_MHz": 30.6, "highest_NQR_line_MHz": 4.99}, "Cl": {"Vzz_1e21_V_per_m2": 4.5, "asymmetry": 0.26, "Vzz_axis": "towards a neighbouring Tl", "isotope": "35Cl", "quadrupole_coupling_size_MHz": 8.88, "highest_NQR_line_MHz": 4.49}, "O1": {"Vzz_1e21_V_per_m2": 10.3, "asymmetry": 0.46, "isotope": "17O", "quadrupole_coupling_size_MHz": 6.41, "highest_NQR_line_MHz": 1.85}, "O2": {"Vzz_1e21_V_per_m2": 14.2, "asymmetry": 0.0, "isotope": "17O", "quadrupole_coupling_size_MHz": 8.79, "highest_NQR_line_MHz": 2.64}}}, "ground_state": {"method": "r²SCAN", "program": "dft", "energy_above_hull_meV_per_atom": 61, "magnetic_order": "none"}, "notes_on_the_results": {"notes": ["By Löwdin's projections, Cl's p orbital along the axis of Vzz holds 1.76 electrons, and the two across it 1.86 each on average. These counts move charge from anions to cations, so they compare only between sites with like neighbours, and to about 0.03 electron. In our tests an imbalance of under 0.2 electron followed the gradient poorly.", "The remaining notes are on the crystal's structure and ground state.", "Another structure of this formula, one from our own calculations in space group C2/m, lies 50 meV per atom below the crystal."]}, "run_times": {"this_property": ["r²SCAN single point with electric field gradients (10 atoms, 168 k-points): 21 s on 4 vCPUs (Intel Xeon).", "r²SCAN single point (10 atoms, 168 k-points): 33 s on 4 vCPUs (Intel Xeon).", "Together these used 3.6 vCPU-minutes."]}}